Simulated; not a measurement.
{"formula": "C5H6AgClN2O4", "space_group": "P-1", "property": "electric field gradients and quadrupole couplings", "method": {"name": "r²SCAN+rVV10", "program": "dft", "known_error": "In our tests on 74 crystals, 83 quadrupole couplings of various elements lay typically 10% from the measured ones, and within 25% four times in five, though small ones can be far off."}, "notes": ["The gradients are for atoms at rest. Vzz is the tensor's principal value of largest size. A coupling is the size of eQVzz/h, for the isotope's tabulated quadrupole moment Q (Stone, IAEA, INDC(NDS)-0833, 2021). A site's number counts its element's sites in the structure's order.", "Our tests had no ²H, and no ¹⁴N in a molecule. Where water or a CH₃, NH₃ or NH₄ group turns, a measured coupling is an average, and can be far smaller.", "The remaining notes are on the crystal's structure and ground state.", "r²SCAN+rVV10 puts Cu's and Ag's filled d levels too high, so such a compound's gap is typically 0.6 to 1.1 eV too narrow, and can close."], "caution": "Some of these results are doubtful; see the notes after them.", "values": {"sites": {"Ag1": {"Vzz_1e21_V_per_m2": -15.1, "asymmetry": 0.5}, "Ag2": {"Vzz_1e21_V_per_m2": -24.3, "asymmetry": 0.16}, "C1": {"Vzz_1e21_V_per_m2": 2.08, "asymmetry": 0.27}, "C2": {"Vzz_1e21_V_per_m2": 2.21, "asymmetry": 0.27}, "C3": {"Vzz_1e21_V_per_m2": -3.31, "asymmetry": 0.87}, "C4": {"Vzz_1e21_V_per_m2": 3.22, "asymmetry": 0.89}, "C5": {"Vzz_1e21_V_per_m2": 3.02, "asymmetry": 0.88}, "O1": {"Vzz_1e21_V_per_m2": 19.5, "asymmetry": 0.03, "isotope": "17O", "quadrupole_coupling_size_MHz": 12.1, "highest_NQR_line_MHz": 3.62}, "O2": {"Vzz_1e21_V_per_m2": 19.8, "asymmetry": 0.07, "isotope": "17O", "quadrupole_coupling_size_MHz": 12.3, "highest_NQR_line_MHz": 3.68}, "O3": {"Vzz_1e21_V_per_m2": 19.6, "asymmetry": 0.03, "isotope": "17O", "quadrupole_coupling_size_MHz": 12.1, "highest_NQR_line_MHz": 3.64}, "O4": {"Vzz_1e21_V_per_m2": 19.7, "asymmetry": 0.04, "isotope": "17O", "quadrupole_coupling_size_MHz": 12.2, "highest_NQR_line_MHz": 3.66}, "N1": {"Vzz_1e21_V_per_m2": -5.23, "asymmetry": 0.14, "isotope": "14N", "quadrupole_coupling_size_MHz": 2.58, "highest_NQR_line_MHz": 2.03}, "N2": {"Vzz_1e21_V_per_m2": -5.94, "asymmetry": 0.46, "isotope": "14N", "quadrupole_coupling_size_MHz": 2.93, "highest_NQR_line_MHz": 2.54}, "H1": {"Vzz_1e21_V_per_m2": 2.89, "asymmetry": 0.09, "isotope": "2H", "quadrupole_coupling_size_MHz": 0.2, "highest_NQR_line_MHz": 0.154}, "H2": {"Vzz_1e21_V_per_m2": 2.86, "asymmetry": 0.09, "isotope": "2H", "quadrupole_coupling_size_MHz": 0.198, "highest_NQR_line_MHz": 0.153}, "H3": {"Vzz_1e21_V_per_m2": 2.76, "asymmetry": 0.08, "isotope": "2H", "quadrupole_coupling_size_MHz": 0.191, "highest_NQR_line_MHz": 0.147}, "H4": {"Vzz_1e21_V_per_m2": 2.77, "asymmetry": 0.08, "isotope": "2H", "quadrupole_coupling_size_MHz": 0.191, "highest_NQR_line_MHz": 0.147}, "H5": {"Vzz_1e21_V_per_m2": 3.19, "asymmetry": 0.15, "isotope": "2H", "quadrupole_coupling_size_MHz": 0.221, "highest_NQR_line_MHz": 0.174}, "H6": {"Vzz_1e21_V_per_m2": 3.41, "asymmetry": 0.13, "isotope": "2H", "quadrupole_coupling_size_MHz": 0.236, "highest_NQR_line_MHz": 0.185}, "Cl": {"Vzz_1e21_V_per_m2": 0.6, "asymmetry": 0.72, "Vzz_axis": "at 79° to its shortest bond (to O)", "isotope": "35Cl", "quadrupole_coupling_size_MHz": 1.18, "highest_NQR_line_MHz": 0.64}}}, "structure": {"cell": {"a": 4.991, "b": 8.864, "c": 9.461, "alpha": 93.17, "beta": 97.54, "gamma": 100.96}, "sites": [["Ag", "1a", 0, 0, 0], ["Ag", "1h", 0.5, 0.5, 0.5], ["C", "2i", 0.0312, 0.1967, 0.3619], ["C", "2i", 0.0272, 0.3895, 0.1942], ["C", "2i", 0.1155, 0.2567, 0.2377], ["C", "2i", 0.1439, 0.5467, 0.7275], ["C", "2i", 0.1398, 0.7321, 0.5659], ["O", "2i", 0.1664, 0.7992, 0.1898], ["O", "2i", 0.3991, 0.056, 0.8424], ["O", "2i", 0.4267, 0.2395, 0.6691], ["O", "2i", 0.4832, 0.6763, 0.084], ["N", "2i", 0.2306, 0.6064, 0.6098], ["N", "2i", 0.274, 0.1843, 0.1565], ["H", "2i", 0.0967, 0.0949, 0.4009], ["H", "2i", 0.0925, 0.4423, 0.1006], ["H", "2i", 0.2147, 0.4438, 0.759], ["H", "2i", 0.2071, 0.7751, 0.4688], ["H", "2i", 0.3776, 0.2522, 0.0896], ["H", "2i", 0.397, 0.1205, 0.2098], ["Cl", "2i", 0.4557, 0.7942, 0.1911]], "relaxed_in": "r²SCAN+rVV10", "starting_structure": "a measured one from the Crystallography Open Database"}, "ground_state": {"method": "r²SCAN+rVV10", "program": "dft", "energy_above_hull_meV_per_atom": 631, "magnetic_order": "none"}, "notes_on_the_results": {"notes": ["By Löwdin's projections, Cl's p orbital along the axis of Vzz holds 1.01 electrons, and the two across it 1.01 each on average. These counts move charge from anions to cations, so they compare only between sites with like neighbours, and to about 0.03 electron. In our tests an imbalance of under 0.2 electron followed the gradient poorly.", "Where the asymmetry is near 1, Vzz's sign and axis say little."]}, "run_times": {"this_property": ["r²SCAN+rVV10 single point with electric field gradients (38 atoms, 108 k-points): 22 s on 16 vCPUs (AMD EPYC).", "r²SCAN+rVV10 single point (38 atoms, 108 k-points): 29 s on 16 vCPUs (AMD EPYC).", "Together these used 14 vCPU-minutes."]}}